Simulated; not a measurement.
{"formula": "DyMoB4", "space_group": "Pbam", "property": "Seebeck coefficient against doping and temperature", "of": {"carriers": "holes"}, "method": {"name": "Boltzmann equation at a constant relaxation time, on r²SCAN's bands with spin–orbit coupling", "program": "VASP 6.6.1 and BoltzTraP2 26.3.1", "known_error": "In our tests on 18 doped crystals with gaps under 1 eV in r²SCAN, it missed 76 measured coefficients by 24 μV/K in the median, and nine in ten by under 100."}, "notes": ["The bands are VASP's, with its own PAW files, since our DFT code can't give spin–orbit coupling with the PAW files that we made to hold 4f in the core. So their gap without the coupling can differ from the ground state's.", "BoltzTraP2 interpolated the bands from 444 k-points that symmetry leaves distinct, and misses further points near the edges by about 2 meV.", "Each mass is that of one parabolic band with as many holes and the same conductivity or Seebeck coefficient. Those are of the holes alone, and count the undoped crystal's own among them.", "The values without an axis are for grains of all orientations side by side.", "While one sign of carrier conducts, the coefficient depends on how the relaxation time changes with energy, and not on its length. The second set of values has scattering in proportion to the density of states, which in doped crystals missed measurements by more, nearly always falling short, and sometimes had the wrong sign.", "The highest power factor is sought among the dopings of 10¹⁷ to 10²¹ per cm³ that give the coefficient the carriers' own sign, and leave the Fermi level within 0.5 eV of the gap.", "Doping only moves the Fermi level in the static crystal's bands, which is crude at 10²¹ per cm³. Phonon drag and polarons are left out, and whether the crystal can be so doped or so heated isn't calculated.", "The remaining notes are on the crystal's structure and ground state.", "Dy is calculated as trivalent, with its 4f electrons held in the core, so their moment and levels are left out. Its PAW file is pslibrary's, regenerated with an added f projector that was set by agreement with VASP.", "In an intermetallic compound, boride, carbide or silicide of a transition metal, the gap in r²SCAN can be too wide as well as too narrow."], "caution": "Some of these results are doubtful; see the notes after them.", "values": {"net_doping_per_cm3": [1e+18, 1e+19, 1e+20, 1e+21], "seebeck_coefficient_microvolt_per_K": {"300 K": [524, 358, 170, 30], "600 K": [28, 165, 228, 73], "900 K": [-10, 12, 156, 116]}, "seebeck_coefficient_with_scattering_by_density_of_states_microvolt_per_K": {"300 K": [444, 275, 130, 9], "600 K": [135, 217, 194, 25], "900 K": [98, 111, 170, 56]}, "seebeck_coefficient_by_axis_microvolt_per_K": {"a": {"300 K": [471, 321, 144, 35], "600 K": [-122, 30, 208, 77], "900 K": [-136, -115, 68, 114]}, "b": {"300 K": [451, 330, 151, 59], "600 K": [-261, -113, 218, 136], "900 K": [-216, -198, 15, 191]}, "c": {"300 K": [553, 374, 180, 26], "600 K": [164, 259, 235, 66], "900 K": [103, 121, 204, 107]}}, "conductivity_over_relaxation_time_1e18_per_ohm_m_s": {"300 K": [0.064, 0.61, 5.7, 38], "600 K": [0.93, 1.1, 4.9, 33], "900 K": [4.1, 4.1, 5.5, 28]}, "conductivity_over_relaxation_time_by_axis_1e18_per_ohm_m_s": {"a": {"300 K": [0.049, 0.45, 3.6, 20], "600 K": [0.77, 0.78, 2.8, 18], "900 K": [3.4, 3.3, 3.5, 15]}, "b": {"300 K": [0.014, 0.13, 1.1, 7.0], "600 K": [0.37, 0.33, 0.93, 7.4], "900 K": [1.9, 1.8, 1.6, 7.4]}, "c": {"300 K": [0.13, 1.2, 12, 86], "600 K": [1.6, 2.1, 11, 75], "900 K": [7.0, 7.2, 11, 60]}}, "undoped_seebeck_coefficient_microvolt_per_K": {"300 K": 48, "600 K": 9, "900 K": -13}, "undoped_seebeck_coefficient_with_scattering_by_density_of_states_microvolt_per_K": {"300 K": 138, "600 K": 122, "900 K": 96}, "undoped_seebeck_coefficient_by_axis_microvolt_per_K": {"a": {"300 K": -128, "600 K": -139, "900 K": -138}, "b": {"300 K": -308, "600 K": -274, "900 K": -218}, "c": {"300 K": 235, "600 K": 149, "900 K": 101}}, "undoped_conductivity_over_relaxation_time_1e18_per_ohm_m_s": {"300 K": 0.018, "600 K": 0.93, "900 K": 4.1}, "undoped_conductivity_over_relaxation_time_by_axis_1e18_per_ohm_m_s": {"a": {"300 K": 0.017, "600 K": 0.78, "900 K": 3.4}, "b": {"300 K": 0.0067, "600 K": 0.38, "900 K": 1.9}, "c": {"300 K": 0.029, "600 K": 1.6, "900 K": 7.0}}, "undoped_carriers_of_each_sign_per_cm3": {"300 K": 1.5e+17, "600 K": 1e+19, "900 K": 5.6e+19}, "fermi_level_below_the_valence_band_top_eV": {"300 K": [-0.09, -0.03, 0.04, 0.22], "600 K": [-0.13, -0.11, -0.01, 0.2], "900 K": [-0.12, -0.12, -0.06, 0.15]}, "conductivity_mass_in_electron_masses": {"300 K": [0.46, 0.46, 0.49, 0.75], "600 K": [0.56, 0.57, 0.59, 0.84], "900 K": [0.74, 0.74, 0.76, 1.0]}, "seebeck_mass_in_electron_masses": {"300 K": [1.6, 1.6, 1.6, 0.99], "600 K": [1.4, 1.4, 1.4, 1.3], "900 K": [1.4, 1.4, 1.4, 1.5]}, "highest_power_factor_over_relaxation_time_1e10_W_per_m_K2_s": {"300 K": 17, "600 K": 29, "900 K": 39}, "doping_at_that_power_factor_per_cm3": {"300 K": 1e+20, "600 K": 2e+20, "900 K": 6e+20}, "seebeck_coefficient_at_that_power_factor_microvolt_per_K": {"300 K": 167, "600 K": 169, "900 K": 145}, "gap_of_these_bands_eV": 0.29}, "structure": {"cell": {"a": 6.015, "b": 11.622, "c": 3.62}, "sites": [["Dy", "4g", 0.1272, 0.1495, 0], ["Mo", "4g", 0.1287, 0.4169, 0], ["B", "4h", 0.0241, 0.6934, 0.5], ["B", "4h", 0.1139, 0.5474, 0.5], ["B", "4h", 0.1337, 0.9681, 0.5], ["B", "4h", 0.2139, 0.814, 0.5]], "relaxed_in": "r²SCAN", "starting_structure": "a calculated one from the Materials Project"}, "ground_state": {"method": "r²SCAN", "program": "our DFT code", "energy_above_hull_meV_per_atom": 0, "magnetic_order_without_4f_moments": "none"}, "notes_on_the_results": {"notes": ["The undoped crystal's own electrons and holes change the coefficient by 10 μV/K or more up to 10¹⁸ per cm³ at 300 K, up to 10¹⁹ at 600 K and up to 10²⁰ at 900 K, and the second set's often at heavier doping and lower temperature too. Those values, of which some even have their sign reversed, hang on the gap, and on giving electrons and holes the same relaxation time. r²SCAN usually makes a gap too narrow. In our DFT code and without spin–orbit coupling, HSE06 gives these bands a gap of 0.49 eV.", "The bands have a gap of 0.29 eV, against a gap of 0.30 eV without spin–orbit coupling. The 4f electrons of Dy are held in the core. That leaves out their moments, which would scatter the carriers, and their levels, which may lie in the gap and trap them.", "Within 0.3 eV of their top, the valence bands have maxima at a point near k = (0.27, 0, 0) (2 valleys) and at the zone-boundary point k = (0.5, 0.5, 0) (one valley, shared by 2 bands, 0.03 eV lower). Here k is in the reciprocal axes of the conventional cell. Valleys with a barrier of under 15 meV between them count as one.", "The undoped values hang on the gap, and the coefficient above all on the assumption that electrons and holes have the same relaxation time. At 900 K the two sets disagree even in its sign, so the bands alone don't settle it."]}, "run_times": {"this_property": ["VASP, r²SCAN single point, 2 runs (24 atoms): 2.0 min (24 k-points, light settings) and 5.3 min (80 k-points) on 4 vCPUs.", "VASP, r²SCAN single point with band energies (24 atoms, 80 k-points, bands at 163 k-points): 6.5 min on 16 vCPUs (Intel Xeon).", "VASP, r²SCAN+SOC single point with band energies, 4 runs (24 atoms, 72 k-points): from 18 min (bands at 14 k-points) to 2.2 h (bands at 254 k-points) on 16 vCPUs (Intel Xeon), summing to 4.2 h.", "BoltzTraP2, band interpolation and Boltzmann transport (24 atoms, 12 bands, 444 irreducible k-points): 25 s on 4 vCPUs (AMD EPYC).", "BoltzTraP2, band interpolation and search for valleys (24 atoms, 12 bands, 444 irreducible k-points): 17 s on 4 vCPUs (AMD EPYC).", "Together these used 69 vCPU-hours."]}}